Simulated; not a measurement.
{"formula": "Mg4TaNb3N8", "space_group": "R-3m", "property": "plasma frequency and Fermi velocity", "method": {"name": "r²SCAN", "program": "The DFT code and BoltzTraP2 26.3.1", "known_error": "In our tests on 28 metals, its plasma frequencies missed the measured ones by 13% in the median and were mostly too high, most of all in the magnets Fe and FeSn, at 1.7 and 2.6 times the measured."}, "notes": ["BoltzTraP2 interpolated the bands from 891 irreducible k-points. The sums over the Fermi surface are at 300 K, without spin–orbit coupling. The plasma frequency is Drude's, unscreened. All electrons are taken to have one mean free path λ, which isn't calculated. Correlations that make electrons heavier are left out."], "structure": {"cell": {"a": 6.104, "c": 15.495}, "sites": [["Mg", "3a", 0, 0, 0], ["Mg", "9e", 0.5, 0, 0], ["Ta", "3b", 0, 0, 0.5], ["Nb", "9d", 0.5, 0, 0.5], ["N", "6c", 0, 0, 0.2486], ["N", "18h", 0.1649, 0.8351, 0.5811]], "relaxed_in": "r²SCAN", "starting_structure": "a calculated one from the Alexandria database"}, "values": {"plasma_frequency_eV": 4.81, "rms_fermi_velocity_1e5_m_per_s": 5.6, "resistivity_times_mean_free_path_1e-16_ohm_m2": 12.7, "lowest_plasma_frequency_eV": 2.5, "highest_plasma_frequency_eV": 5.62, "resistivity_times_mean_free_path_along_best_axis_1e-16_ohm_m2": 9.38, "resistivity_times_mean_free_path_along_worst_axis_1e-16_ohm_m2": 42.4}, "ground_state": {"method": "r²SCAN", "program": "dft", "energy_above_hull_meV_per_atom": 105, "magnetic_order": "none"}, "notes_on_the_results": {"notes": ["The plasma frequency is 5.62 eV in the ab plane and 2.50 along c, with a root mean square of 4.81. On their own k-mesh, these sums have 0.29 states per eV and atom at the Fermi level.", "The resistivity times λ is 9.38 × 10⁻¹⁶ Ω m² in the ab plane and 42.4 along c, with a harmonic mean of 12.7."]}, "run_times": {"this_property": ["r²SCAN single point with band energies, 7 runs (16 atoms, 320 k-points): from 8 s (bands at 49 k-points) to 17 s (bands at 891 k-points) on 16 vCPUs, summing to 93 s.", "BoltzTraP2, band interpolation and Boltzmann transport, 4 runs (16 atoms, 5 bands): from 5 s (49 irreducible k-points) to 8 s (891 irreducible k-points) on 4 vCPUs (Intel Xeon), summing to 25 s.", "Together these used 26 vCPU-minutes."]}}